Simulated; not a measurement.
{"formula": "Sc5IrPd4", "space_group": "P4/mmm", "property": "relaxed structure and formation energy", "method": {"name": "r²SCAN", "program": "dft", "known_error": "On alloys and other crystals with few anions or none in our tests, it missed measured formation enthalpies by 0.05 eV per atom and volumes by 1.5% on average. Its competing phases and elements may have used any of our builds. Put on one zero, their energies agreed within 0.13 meV per atom in nine of ten, but about one magnetic run in fifty ended in another state."}, "notes": ["A learned potential took the relaxation's first steps, and DFT finished it. No distortion of lower symmetry was looked for, except any that an order of spins or orbitals brings, so the crystal may be unstable against one.", "The values with spin–orbit coupling rest on a further run, with no atom moved and the spins started along c. All the others leave it out.", "The hull is built from a list of measured and predicted phases of these elements, in the same method. Most of those were relaxed by a learned potential and then loosely by DFT, which in a few left the potential's cell as it was.", "In our tests the cohesive energies of 22 transition metals missed by 0.4 eV per atom on average, and a compound carries its elements' errors in proportion.", "The states at the Fermi level are averaged over about 0.1 eV.", "A label such as Sc1 counts that element's sites, in the structure's order.", "The formation energy is relative to hcp Sc (ferromagnetic in r²SCAN, unlike the real metal; the moments lower that metal by about 40 meV per Sc atom), fcc Ir and fcc Pd (ferromagnetic in r²SCAN, unlike the real metal; the moments lower that metal by about 10 meV per Pd atom).", "Our list of phases has no other structure of this formula, so none was compared."], "caution": "Some of these results are doubtful; see the notes after them.", "structure": {"cell": {"a": 3.255, "c": 16.607}, "sites": [["Sc", "1a", 0, 0, 0], ["Sc", "2g", 0, 0, 0.2015], ["Sc", "2g", 0, 0, 0.4038], ["Ir", "1d", 0.5, 0.5, 0.5], ["Pd", "2h", 0.5, 0.5, 0.1012], ["Pd", "2h", 0.5, 0.5, 0.3018]], "relaxed_in": "r²SCAN", "before_relaxation": {"source": "a calculated one from the Alexandria database", "space_group": "P4/mmm", "cell": {"a": 3.237, "c": 17.061}, "sites": [["Sc", "1a", 0, 0, 0], ["Sc", "2g", 0, 0, 0.2021], ["Sc", "2g", 0, 0, 0.4047], ["Ir", "1d", 0.5, 0.5, 0.5], ["Pd", "2h", 0.5, 0.5, 0.1007], ["Pd", "2h", 0.5, 0.5, 0.3013]]}}, "values": {"formation_energy_eV_per_atom": -0.952, "energy_above_hull_meV_per_atom": 9, "cohesive_energy_eV_per_atom": 5.32, "band_gap_eV": 0.0, "states_at_fermi_level_per_eV_per_atom": 0.56, "unenhanced_sommerfeld_coefficient_mJ_per_K2_per_mol_of_atoms": 1.32, "density_g_per_cm3": 7.95, "volume_Å3_per_atom": 17.6, "magnetic_order": "antiferromagnetic", "kind_of_order_is_decided_in_this_method": false, "net_moment_μB_per_formula_unit": 0.0, "formation_energy_with_spin_orbit_eV_per_atom": -0.946, "band_gap_with_spin_orbit_eV": 0.0, "states_at_fermi_level_with_spin_orbit_per_eV_per_atom": 0.56, "dimensions_of_bonding": 3, "is_polar": false, "nearest_neighbours_Å": {"Sc–Ir": 2.8, "Sc–Pd": 2.84}, "neighbours": {"Sc1": "8 Pd at 2.85 Å and 6 Sc (4 at 3.26 and 2 at 3.35 Å)", "Sc2": "8 Pd at 2.84 Å and 6 Sc (4 at 3.26, 1 at 3.35 and 1 at 3.36 Å)", "Sc3": "4 Ir at 2.80 Å, 4 Pd at 2.86 Å and 6 Sc (1 at 3.19, 4 at 3.26 and 1 at 3.36 Å)", "Ir": "8 Sc at 2.80 Å, 4 Ir at 3.26 Å and 2 Pd at 3.29 Å", "Pd1": "8 Sc (4 at 2.84 and 4 at 2.85 Å) and 6 Pd (4 at 3.26, 1 at 3.33 and 1 at 3.36 Å)", "Pd2": "8 Sc (4 at 2.84 and 4 at 2.86 Å), 5 Pd (4 at 3.26 and 1 at 3.33 Å) and 1 Ir at 3.29 Å"}, "lowest_mixture_of_other_formulas": [{"formula": "ScPd", "space_group": "Pm-3m", "share_of_atoms": 0.6, "formation_energy_eV_per_atom": -0.908, "structure_is_from": "the Materials Project"}, {"formula": "Sc2IrPd", "space_group": "Fm-3m", "share_of_atoms": 0.4, "formation_energy_eV_per_atom": -1.041, "structure_is_from": "the Materials Project"}], "energy_above_that_mixture_meV_per_atom": 9}, "notes_on_the_results": {"notes": ["The magnetic order is undecided, since the lowest states are too close to rank with confidence. DFT often gives a metal weak moments that the real one lacks, so this one's may not be real."]}, "run_times": {"relaxation_and_ground_state": ["The learned potential PET-MAD, first guess at the structure, which DFT may not use (10 atoms): 13 s on 4 vCPUs (AMD EPYC).", "r²SCAN single point, 4 runs (10 atoms): from 11 s (50 k-points, spin-polarised) to 37 s (484 k-points, spin-polarised) on 4 vCPUs (AMD EPYC), summing to 80 s.", "r²SCAN single point, 6 runs (20 atoms, spin-polarised): from 17 s (128 k-points, light settings) to 45 s (242 k-points) on 16 vCPUs (AMD EPYC), summing to 2.5 min.", "r²SCAN relaxation, 3 runs (spin-polarised): from 15 s (10 atoms, 256 k-points, 4 steps) to 65 s (20 atoms, 242 k-points, 5 steps) on 16 vCPUs (AMD EPYC), summing to 1.7 min.", "r²SCAN single point with band energies (20 atoms, 242 k-points, bands at 108 k-points, spin-polarised): 72 s on 16 vCPUs (AMD EPYC).", "r²SCAN single point with density of states, 2 runs (20 atoms, 81 k-points, 648-point k-mesh for the density of states, spin-polarised): 34 to 38 s each on 16 vCPUs (AMD EPYC).", "r²SCAN+SOC single point with density of states (20 atoms, 81 k-points, 648-point k-mesh for the density of states): 2.3 min on 16 vCPUs (AMD EPYC).", "Together these used 2.5 vCPU-hours."]}}